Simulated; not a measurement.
{"formula": "LaCuO2", "space_group": "R-3m", "property": "relaxed structure and ground state", "method": {"name": "BEEF-vdW", "program": "VASP 6.6.1", "in_general": "The crystal is relaxed with density functional theory in VASP, a plane-wave PAW code, using BEEF-vdW, a nonlocal van der Waals functional that was trained on molecules, solids and surfaces, with spin. DFT starts from a learned potential's guess (PET-MAD or PET-OMat) where that lies near the starting structure, and from the starting structure too where the guess goes far. A few collinear magnetic orders are tried wherever a moment survives, and the relaxation keeps the starting symmetry unless such an order lowers it. All this is at 0 K, for perfectly ordered crystals, without zero-point energy, spin–orbit coupling or a Hubbard U. VASP gives the energies, forces and stresses, and our own optimiser moves the atoms and the cell, with the stress corrected for the finite cutoff."}, "values": {"volume_Å3_per_atom": 18.67, "density_g_per_cm3": 5.21, "formation_energy_eV_per_atom": -2.376, "band_gap_eV": 2.73, "least_direct_gap_eV": 2.74, "magnetic_order": "none"}, "structure": {"cell": {"a": 3.876, "c": 17.219}, "sites": [["La", "3a", 0, 0, 0], ["Cu", "3b", 0, 0, 0.5], ["O", "6c", 0, 0, 0.3936]], "relaxed_in": "BEEF-vdW", "starting_structure": "a measured one from the Crystallography Open Database", "before_relaxation": {"space_group": "R-3m", "cell": {"a": 3.83, "c": 17.1}, "sites": [["La", "3a", 0, 0, 0], ["Cu", "3b", 0, 0, 0.5], ["O", "6c", 0, 0, 0.392]]}}, "measured": ["Measured at an unlisted temperature: a = 3.830 Å and c = 17.100 Å (Haas and Kordes, Zeitschrift für Kristallographie 129, 259, 1969; COD 9008169). The relaxed volume is 3.1% larger. In the measured cell, the relaxed fractional coordinates put every atom within 0.03 Å of its measured place."], "notes_on_the_results": {"notes": ["Relaxed LaCuO₂: space group R-3m, 4 atoms in the primitive cell, 18.67 Å³ per atom, 5.21 g/cm³", "Neighbours: La has 6 O at 2.47 Å. Cu has 2 O at 1.83 Å (180° apart). O has 1 Cu at 1.83 Å and 3 La at 2.47 Å. The shortest La–Cu distance is 3.64 Å, La–La 3.88 Å and Cu–Cu 3.88 Å.", "Formation energy: −2.376 eV per atom, from double hcp La (space group P6_3/mmc), fcc Cu (space group Fm-3m) and O₂ molecules.", "Magnetism: no moments survive from a start with parallel spins.", "Band gap (BEEF-vdW): 2.73 eV, indirect, from the zone-boundary point k = (0, 0, 1.5) to the zone-boundary point k = (0.5, 0, 0.5). The least direct gap is 2.74 eV, at the zone-boundary point k = (0.5, 0, 0.5). Here k is in the reciprocal axes of the conventional cell."]}, "run_times": {"this_calculation": ["VASP, BEEF-vdW single point, 2 runs (4 atoms): 27 s (256 k-points) and 32 s (108 k-points, spin-polarised, light settings) on 16 vCPUs.", "The learned potential PET-OMat, finite-difference Hessian to precondition DFT's relaxation (4 atoms): 4 s on 4 vCPUs (AMD EPYC).", "VASP, BEEF-vdW relaxation (4 atoms, 108 k-points, 3 steps): 51 s on 16 vCPUs (AMD EPYC).", "VASP, BEEF-vdW single point with band energies (4 atoms, 196 k-points, bands at 106 k-points): 44 s on 16 vCPUs (AMD EPYC).", "Together these used 41 vCPU-minutes."]}}